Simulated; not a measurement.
{"formula": "SrIn2Se4", "space_group": "Fddd", "property": "point defect", "of": {"defect": "interstitial Se"}, "method": {"name": "HSE06 supercell at one k-point, with the atoms held where r²SCAN+rVV10 left them after a search in PBEsol, and corrected for its size", "program": "VASP 6.6.1, with our DFT code for the band gap and the permittivities, and pydefect 0.10.1 for the correction", "known_error": "This sort of defect wasn't checked systematically, but donors' levels deeper than 0.1 eV were 0.3 eV from measured ones on average, and anion vacancies' 0.5 eV."}, "notes": ["Charges from +2 to −2 were calculated, in a supercell of 56 atoms whose images lie 12.9 Å apart. There, at one mean-value k-point, away from Γ, VASP relaxed 16 defect structures with PBEsol, and then, with r²SCAN+rVV10, the best at each charge that the defect held. A relaxation stops, often at its first step in the second functional, once it is predicted to gain under 4 meV more in the first or 8 meV in the second, and that gain is counted. One that runs out of steps may have up to 50 meV left. The size correction (after Kumagai and Oba) uses a static permittivity of 8.7 to 11.7 by axis.", "Only its likeliest places were calculated, so a lower one may have been missed. Only the nearest neighbours are listed, so longer bonds may be left out.", "The remaining notes are on the crystal's structure and ground state.", "The gap in r²SCAN+rVV10 is typically 20 to 30% too narrow, by our tests."], "caution": "Some of these results are doubtful; see the notes after them.", "structure": {"origin_choice": 2, "cell": {"a": 13.551, "b": 21.907, "c": 21.977}, "sites": [["Sr", "8a", 0.125, 0.125, 0.125], ["Sr", "8b", 0.125, 0.125, 0.625], ["Sr", "16f", 0.125, 0.3722, 0.125], ["In", "32h", 0.0883, 0.0001, 0.9458], ["In", "32h", 0.1248, 0.2506, 0.4888], ["Se", "32h", 0.0014, 0.0901, 0.4999], ["Se", "32h", 0.0012, 0.3409, 0.2498], ["Se", "32h", 0.0094, 0.0014, 0.1577], ["Se", "32h", 0.0178, 0.2514, 0.5889]], "relaxed_in": "r²SCAN+rVV10", "starting_structure": "a calculated one from the Materials Project"}, "values": {"host_band_gap_eV": 2.55, "stable_charges": [2, 0, -2], "transition_levels": [{"charges": "+2/0", "above_valence_band_eV": 0.68, "below_conduction_band_eV": 1.87}, {"charges": "0/-2", "above_valence_band_eV": 1.86, "below_conduction_band_eV": 0.69}]}, "ground_state": {"method": "r²SCAN+rVV10", "program": "our DFT code", "energy_above_hull_meV_per_atom": 0, "magnetic_order": "none"}, "notes_on_the_results": {"notes": ["VASP then ran HSE06 on five of the defect's structures and on the perfect cell, with the atoms held. Those are the states that were stable in r²SCAN or might become so, and the hybrid hasn't tested any other charge. The valence-band top is the perfect cell's highest level, moved by r²SCAN's step from its k-point to the true top, and the gap of 2.6 eV is HSE06's by our DFT code.", "As the Fermi level rises through the gap, the defect's charge goes from +2 to 0, then −2. (+2/0) lies 0.68 eV above the valence-band top and 1.87 eV below the conduction-band bottom. It takes more than one electron at once (negative U), and there the charge +1 lies 0.12 eV higher. (0/−2) lies 1.86 eV above the valence-band top and 0.69 eV below the conduction-band bottom. It takes more than one electron at once (negative U), and there the charge −1 lies 0.27 eV higher.", "Counting from the valence-band top, the study from r²SCAN+rVV10's energies, in the same gap, has (+2/0) at 0.70 eV; (0/−2) at 1.69 eV.", "At a charge of −2, it has 3 In at 2.72 to 3.13 Å and 2 Sr at 3.10 to 3.19 Å. At a charge of 0, it has 1 Se at 2.35 Å and 1 In at 2.61 Å, and one Se atom has moved 1.0 Å away from it. At a charge of +2, it has 4 Se at 2.69 to 2.74 Å and 1 Sr at 3.10 Å, and one Sr atom has moved 1.4 Å away from it.", "HSE06 often makes so wide a gap too narrow, by a few tenths of an eV or, in the widest, by over 2 eV, so levels may lie further from one edge or both than is given, and one just inside the true gap may be missed."]}, "run_times": {"this_property": ["Our DFT code, r²SCAN single point, 2 runs (56 atoms): 53 s (2×2×2 k-mesh) and 74 s (3×3×3 k-mesh) on 4 vCPUs (Intel Xeon 6975P-C).", "Our DFT code, r²SCAN single point with band energies, 3 runs (56 atoms): from 82 s (3×3×3 k-mesh, bands at 4 k-points) to 6.0 min (2×2×2 k-mesh, bands at 12 k-points) on 4 vCPUs, summing to 11 min.", "Our DFT code, HSE06 single point with band energies (56 atoms, 4 k-points, bands at 2 k-points): 10 min on 32 vCPUs (AMD EPYC).", "Our DFT code, r²SCAN DFPT Γ-point phonons, permittivity and Born charges with their ground state (56 atoms, 16 k-points, further k-points of its own for the field's response): 14 min on 16 vCPUs (AMD EPYC).", "pydefect, finite-size charge corrections, 19 runs: 2 to 3 s each on 4 vCPUs (Intel Xeon), summing to 42 s.", "Its runs, timed or not, include those on the perfect crystal, and the semilocal search for the defect's structures."]}}